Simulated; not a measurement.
{"formula": "AgCuAl2Te4", "space_group": "I-4", "property": "orbital make-up of the electronic states", "method": {"name": "r²SCAN+rVV10, with Löwdin's projections of the states", "program": "our DFT code", "known_error": "In our tests on 61 crystals, our DFT code and VASP agreed within 0.05 eV on a centre and 1 point on a share nine times in ten, but another choice of orbitals often changes a share by 10 to 60% of itself, and typically moves a centre by 0.1 eV, or by 0.3 for an early metal's d and 0.7 for a metal's p."}, "notes": ["Our DFT code projects the states on free atoms' orbitals, made orthogonal by Löwdin's method, and our own script averages over energy, so counts and shares are approximate.", "A shell's centre is the mean energy of the middle 80% of its filled states, over all its element's atoms, and its marks are the means around their 10% and 90% points. Its count includes its share of the bonds, so a formally empty shell has one too.", "Energies are from the valence-band top, and states are counted down to −12 eV, or −17 for Al 3p, Te 5s and Te 5p. A shell may have gaps between its marks, so its centre is a mean and needn't be a level. Weight in a distant band can pull a mark far out, and the centre too.", "The shares of the highest filled and the lowest empty state are means over any states that are degenerate with them. Those within 0.3 eV can differ, since a flatter band nearby can outweigh that state.", "These states are calculated without spin–orbit coupling, which would split Te 5p.", "The remaining notes are on the crystal's structure and ground state.", "r²SCAN+rVV10 puts Cu's and Ag's filled d levels too high, so such a compound's gap is typically 0.6 to 1.1 eV too narrow, and can close.", "With spin–orbit coupling a gap in r²SCAN+rVV10 is usually too narrow, so it needn't be nearer the real one than the gap without."], "caution": "Some of these results are doubtful; see the notes after them.", "values": {"filled_shells": {"Ag 4d": {"electrons_per_atom": 9.9, "centre_eV": -3.97, "lower_mark_eV": -4.7, "upper_mark_eV": -2.2}, "Cu 3d": {"electrons_per_atom": 9.9, "centre_eV": -1.88, "lower_mark_eV": -3.1, "upper_mark_eV": -0.8}, "Al 3p": {"electrons_per_atom": 1.8, "centre_eV": null, "lower_mark_eV": null, "upper_mark_eV": -1.7}, "Te 5s": {"electrons_per_atom": 1.7, "centre_eV": -11.59, "lower_mark_eV": -12.2, "upper_mark_eV": -8.1}, "Te 5p": {"electrons_per_atom": 4.5, "centre_eV": -3.04, "lower_mark_eV": -5.4, "upper_mark_eV": -0.7}}, "shares_within_0.3_eV_of_the_valence_band_top_percent": {"Te 5p": 65, "Cu 3d": 23, "Ag 4d": 6, "Al 3p": 2, "Te 5s": 1, "the rest": 4}, "shares_within_0.3_eV_of_the_conduction_band_bottom_percent": {"Te 5s": 20, "Te 5p": 17, "Al 3p": 8, "Cu 3d": 1, "the rest": 54}, "shares_of_the_highest_filled_state_percent": {"Te 5p": 67, "Cu 3d": 23, "Ag 4d": 6, "Al 3p": 1, "the rest": 3}, "shares_of_the_lowest_empty_state_percent": {"Te 5s": 28, "Te 5p": 8, "the rest": 63}}, "structure": {"cell": {"a": 6.161, "c": 12.047}, "sites": [["Ag", "2a", 0, 0, 0], ["Cu", "2c", 0, 0.5, 0.25], ["Al", "2b", 0, 0, 0.5], ["Al", "2d", 0, 0.5, 0.75], ["Te", "8g", 0.2372, 0.2445, 0.3693]], "relaxed_in": "r²SCAN+rVV10", "starting_structure": "a calculated one from the Open Quantum Materials Database"}, "ground_state": {"method": "r²SCAN+rVV10", "program": "our DFT code", "energy_above_hull_meV_per_atom": 7, "magnetic_order": "none"}, "notes_on_the_results": {"notes": ["Part of Al 3p lies far down, among the s bands, which pull its lower mark down to −11.6 eV, and can pull its centre too, which comes out at −5.20 eV, so neither is given as a value.", "The rest of the states lies in shells that aren't named, such as most elements' outer s, or in no orbital, as between the atoms. At the conduction-band bottom it is so large that the named shells are a poor description. Most metals' empty p shells aren't projected on, so their neighbours' counts and shares take in part of that weight."]}, "run_times": {"this_property": ["Our DFT code, r²SCAN+rVV10 single point with density of states (8 atoms, 5×5×5 k-mesh, 10×10×10 k-mesh for the density of states): 23 s on 16 vCPUs (AMD EPYC)."]}}